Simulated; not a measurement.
{"step": "C2H6* → 2 CH3*", "face": "Mo(110)", "about": "Part of a network of reactions for the thermal atomic layer deposition of Mo on itself. The slab was cut from the crystal at rev-vdW-DF2's lattice (a = 3.149 Å), and is 6.7 Å thick, with its lowest 50% of atoms held. In rev-vdW-DF2's tests of this slab with Cl, CO and an adatom, a finer k-mesh than the energies' moved an energy of adsorption by up to 0.03 eV (1.5%), a wider cell (where the site was the same) by 0.02 eV (0.8%), and more held layers by 0.02 eV (0.9%), where the percentages are of those energies' mean size. ", "method": "Plane-wave PAW DFT in our DFT code. rev-vdW-DF2 made the structures and vibrations, from starts that learned potentials proposed, and r²SCAN+rVV10, optB88-vdW and RPBE are single points on those structures. optB88-vdW is close kin to rev-vdW-DF2, so their agreement shows little, and RPBE has no dispersion, so it binds large fragments too weakly. A star marks what is adsorbed. Each fragment is alone in its cell on a clean face, where a film that grows is crowded and rough. Energies are electronic, with no zero-point energy unless they say so. The slab is Mo64, with its lowest 32 atoms held, in a cell of 1.12 nm² by 25 Å, with a dipole correction. Its k-mesh is 2×2 shifted for structures and 3×3 for energies, which are extrapolated from a Gaussian smearing of 0.2 eV. Each energy had a search for lower electronic states. rev-vdW-DF2's also tested for a magnet, and the other methods have spin only where it found one. Wavenumbers are with the slab held still, so by the reduced mass the stretch of a bond to one of its atoms is too low, by up to about half where that atom is much the lighter. Reactants and products are each at their lowest found, and apart, from runs that aren't among those timed here. Free molecules and solids were relaxed in rev-vdW-DF2 too, in cells and meshes of their own, and each method has one cutoff for them and the slab. Atoms count as bonded within 1.22 times the sum of their covalent radii plus 0.1 Å, and hollows of different stacking aren't told apart.", "search": "The learned potential PET-MAD began 18 scans and 40 guesses with the bonds half made, and refined the lowest, which it also tried at 24 other places. Another learned potential climbed from 32 copies of the lowest tops. DFT tried 1 of the lowest paths, and a lower one may exist. Moves between sites and conformers are taken to be faster than the step. One calculator jumped between all these structures, which is the likely cause of any warning on its trajectory's energy.", "known_errors": ["Against 15 barriers of small molecules on Ru, Rh, Ir and NiAl, derived from measurements (three are those of functionals that match molecular beams, one of them RPBE), the mean absolute error was 0.41 eV (46% of the mean size) in rev-vdW-DF2, 0.50 (55%) in r²SCAN+rVV10, 0.35 (39%) in optB88-vdW and 0.16 (18%) in RPBE. On average rev-vdW-DF2 put the 7 from the gas 0.56 eV (77%) too low, the 5 splittings on the surface 0.29 eV (31%) too low and the 3 recombinations 0.28 eV (22%) too high. In rev-vdW-DF2, 29 differences between them of over 0.2 eV (0.87 on average) were 58% off, and 86% had the right sign. So rev-vdW-DF2 missed our pass mark (0.2 eV and 25%, with differences under 50% off and 85% right in sign). RPBE met it. Trends between faces are barely tested. No measured case had a halogen, a precursor or a large ligand, or was on Mo or a silicide.", "A random 162 steps were searched again on PET-MAD alone, about three times as hard and from another seed. In rev-vdW-DF2 its top was over 0.1 eV lower (about 14% of a typical barrier) in 24, and that much higher in 11. Only 10 of the lower ones were converged saddles that lead to the products, and those were at most 0.5 eV lower.", "As a test of the program alone, VASP made r²SCAN+rVV10 single points on the same structures for 1099 steps of smaller fragments without spin. Its barriers differed from our DFT code's by a mean 0.004 eV (0.6% of their mean size), and by at most 0.03."], "outcome": "On the lowest proposed path DFT couldn't converge this step's saddle, so the barrier is only an estimate, which may be too high or too low. The top is no stationary point: DFT relaxed it with its reacting coordinates held where PET-MAD's path was highest, and with springs on any other bond within the adsorbate that was about to part. ", "reaction_energy_eV": {"rev-vdW-DF2": -0.91, "r²SCAN+rVV10": -1.09, "optB88-vdW": -0.74, "RPBE": -0.38, "range": "0.71 eV, 91% of their mean size (0.35 eV without RPBE)", "signs": "agree"}, "in_rev-vdW-DF2": {"apart": {"C2H6*": "no bond to the slab", "CH3*": "C to 3 Mo"}, "at_the_top": {"bonds_to_the_slab_Å": {"C1–Mo(s)": [2.17, 2.45], "H4–Mo(s)": [2.03], "C5–Mo(s)": [2.18, 2.46, 2.53], "H6–Mo(s)": [1.92], "H8–Mo(s)": [2.12]}, "own_bonds_Å": {"C1–H2": 1.09, "C1–H3": 1.11, "C1–H4": 1.2, "C5–H6": 1.24, "C5–H7": 1.1, "C5–H8": 1.14}, "bader_charge_e": -0.89, "bader_charges_e": {"C1": -0.38, "H2": 0.03, "H3": 0.03, "H4": -0.09, "C5": -0.4, "H6": -0.12, "H7": 0.08, "H8": -0.03}, "work_function_eV": {"clean": 4.84, "with_it": 4.36}, "d_band_centre_of_the_bonded_atoms_when_clean_eV": -0.21, "largest_move_of_a_slab_atom_Å": 0.14, "wavenumbers_cm-1": "98 194 224 325 420 433 455 547 655 681 861 964 1234 1277 1345 1382 1422 1509 1770 2021 2482 2859 2987 3040"}}, "notes": ["In RPBE the reactant lies above the free molecule at this structure, so that method's rates here mean little.", "No barrier was sought between the gas and its adsorbed state."], "run_times": ["a search for a fragment's poses with the learned potential PET-MAD (72 atoms): 73 s on 16 vCPUs (AMD EPYC).", "a search for a step's saddles with the learned potential PET-MAD (72 atoms): 1,055 s on 16 vCPUs (AMD EPYC).", "rev-vdW-DF2 search for a saddle and its ends in our DFT code, with the learned potential PET-MAD choosing the steps, 2 runs (72 atoms): 622 to 3,887 s each on 16 vCPUs (AMD EPYC).", "rev-vdW-DF2 relaxation of a slab in our DFT code (64 atoms): 29 s on 16 vCPUs (AMD EPYC).", "rev-vdW-DF2 single point on a slab in our DFT code, with a search for lower electronic states, 3 runs (64 to 72 atoms): 20 to 281 s each on 16 vCPUs (AMD EPYC).", "r²SCAN+rVV10 single point on a slab in our DFT code, with a search for lower electronic states, 2 runs (64 to 72 atoms): 159 to 166 s each on 16 vCPUs (AMD EPYC).", "optB88-vdW single point on a slab in our DFT code, with a search for lower electronic states, 2 runs (64 to 72 atoms): 41 to 50 s each on 16 vCPUs (AMD EPYC).", "RPBE single point on a slab in our DFT code, with a search for lower electronic states, 2 runs (64 to 72 atoms): 41 to 45 s each on 16 vCPUs (AMD EPYC).", "searches for saddles and their ends with a learned potential, and not DFT (72 atoms): 20 s on one shared H100.", "rev-vdW-DF2 force constants of an adsorbate by finite differences in our DFT code, 2 runs (72 atoms): 318 to 386 s each on 16 vCPUs (AMD EPYC)."]}